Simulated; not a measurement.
{"formula": "Rb3Th2NpN6", "space_group": "C2/m", "property": "spin–orbit splittings at the band edges", "method": {"name": "r²SCAN with spin–orbit coupling", "program": "dft", "known_error": "In our tests on 11 semiconductors with no atom heavier than tellurium, r²SCAN's split-off energies were typically 5% under the measured ones (in Carrier and Wei, arXiv:cond-mat/0403409), while its gaps are usually too narrow, and its spin splittings have had only one test against measurement (Sakano et al., arXiv:1205.3005)."}, "notes": ["The bands, and so the gap, were made self-consistent with spin–orbit coupling, with no atom moved.", "The crystal has an inversion, which with time reversal keeps every level twofold, so no band's spins are split.", "Coordinates of k are in the reciprocal axes of the conventional cell.", "The remaining notes are on the crystal's structure and ground state.", "With spin–orbit coupling a gap in r²SCAN is usually too narrow, so it needn't be nearer the real one than the gap without."], "structure": {"cell": {"a": 6.3, "b": 10.906, "c": 7.054, "beta": 107.26}, "sites": [["Rb", "2a", 0, 0, 0], ["Rb", "4g", 0, 0.3362, 0], ["Th", "4h", 0, 0.1666, 0.5], ["Np", "2d", 0, 0.5, 0.5], ["N", "4i", 0.2523, 0, 0.6569], ["N", "8j", 0.2014, 0.3508, 0.6562]], "relaxed_in": "r²SCAN", "starting_structure": "a calculated one from the Alexandria database"}, "values": {"r²SCAN_gap_without_the_coupling_eV": 0.82, "r²SCAN_gap_with_the_coupling_eV": 0.66, "valence_top_at": "zone-boundary point k = (0, 0, 0.5)", "conduction_bottom_at": "zone-boundary point k = (0, 0, 0.5)", "valence_spin_splitting_meV": 0, "valence_spin_splitting_coefficient_α_eV_Å": 0, "conduction_spin_splitting_meV": 0, "conduction_spin_splitting_coefficient_α_eV_Å": 0}, "ground_state": {"method": "r²SCAN", "program": "dft", "energy_above_hull_meV_per_atom": 67, "magnetic_order": "none"}, "notes_on_the_results": {"notes": ["Without the coupling, neither edge is a threefold level that lies clear of the other bands, so no split-off energy is given.", "The remaining notes are on the crystal's structure and ground state.", "At its size, the gap in r²SCAN is typically 20 to 40% too narrow, by our tests, and can be under half the real one."]}, "run_times": {"this_property": ["r²SCAN+SOC single point with band energies (12 atoms, 63 k-points, with a search for the band edges over many further k-points): 3.2 min on 16 vCPUs (Intel Xeon)."]}}